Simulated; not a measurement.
{"property": "binding energies and charge levels of a defect pair", "host": "zinc-blende GaAs", "formula": "GaAs", "space_group": "F-43m", "defect": "B on a site of Ga next to Ga on a site of As", "symbol": "B_Ga–Ga_As", "method": "The defects' values and the gaps are calculated by DFT, and not measured. The main ones are the hybrid HSE06's, with r²SCAN's beside them where those were obtained. The program is the DFT code, a plane-wave PAW code, at 420 eV, with one mean-value k-point in each supercell. In every functional the cell is held at r²SCAN's lattice, and the host's sites and the distances between them are r²SCAN's. At each charge r²SCAN relaxed many starts in the small cell (sites, bonds made or broken, spins and random moves), and the best of those in the main cell. HSE06 then relaxed the best few at the charges that might be stable, with further starts where a carrier might settle on one atom. In the main cell the lowest states' energies add r²SCAN's change from that k-point to a 2×2×2 mesh. Charged cells have Kumagai and Oba's correction (Phys. Rev. B 89, 195205), by our own code, with the static permittivity. Band edges are the perfect crystal's in the same functional, a hybrid's from a coarse mesh plus r²SCAN's change to a fine one, and they aren't shifted to the measured gap. As a check of the size, r²SCAN's lowest structures were relaxed again in the large cell. There is no spin–orbit coupling, dispersion term or vibrational energy. Each run's spin is collinear and fixed. Open shells with no net spin were tried only on dangling bonds in a covalent crystal, or where some moments had turned over by themselves. Holes on separate anions were mostly tried only with parallel spins, so their net spin is undecided.", "known_error": "Against 60 measured levels of pairs, most of them in Si and none a deep one in an oxide, this method's HSE06 missed by 0.09 eV on average and by at most 0.42, so close levels or spins may be in the wrong order, and 14 of the 60 came out metastable or at or beyond a band's edge. Against 18 measured binding energies HSE06 missed by 0.21 eV on average and by at most 0.74, nearly always binding too strongly. Other functionals' values weren't checked against measurements. Levels in wide-gap oxides and nitrides are probably less sure, since they move with the share of exact exchange. The large cell moved about 95% of r²SCAN's levels and bindings by 0.09 eV or less, though it tends to move a layered host's further. Searching 61 defects again, with three times the random moves, found a lower state in HSE06 for 5 of them, by 0.2 to 0.5 eV, and at 7 of 183 stable charges.", "definitions": "The two parts are nearest neighbours of their kinds of site, and an interstitial lies beside its partner or on an atom beside it. A binding energy is the separate parts' energy less the pair's, so it's positive where they attract. At a fixed charge the parts share it in the cheapest way that their counted states allow, which may leave a hole (h⁺) or an electron (e⁻) to the crystal. At a given Fermi level each has its own stable charge, and electrons come and go at that level. A neutral defect is the lowest of its neutral state and its charged ones with their carriers given to the crystal, at the band's edge or self-trapped. Each charge has the lowest sites, shape and spin that were found for it, so a level may join states on unlike sites. Levels are thermodynamic. Stable charges, structures and unlabelled values are HSE06's. A level at or just beyond an edge is of a localised state, and may lie inside the real gap, above all where HSE06's is too narrow. Another functional's values are for the same charges, from its own valence band, and may lie outside its own gap. They're left out where no such state was obtained in it, or its lowest isn't counted. A state isn't counted if a carrier has over 30% of its weight spread on the far half of the atoms, so shallow, hydrogen-like levels are missing, and such a donor or acceptor shows as charged across the gap. Nor is one in which the host breaks down at an extreme charge, by joining its anions with more holes than the parts bring or by further atoms leaving their sites, though most that have a milder charge's shape do count, as do most pairs with v_O at +2. Such states weren't searched in full. A state's energy is its cell's less the perfect cell's, with its electrons exchanged at the valence band's top and no reservoir for its atoms. Its nearest atoms are in Å from its middle. An atom's moment is the spin in its share of the cell, which can be a neighbour's dangling bond's. A small v is a vacancy.", "notes_with_values_in_HSE06_unless_they_name_another_method": ["Some of these results are doubtful; see the notes after them."], "band_gap_eV": {"HSE06": 1.35, "r2SCAN": 0.96}, "binding_energies": {"at_fixed_charge": [{"reaction": "B_Ga(0) + Ga_As(+1) → B_Ga–Ga_As(+1)", "binding_eV": {"HSE06": 0.54, "r2SCAN": 0.44, "r2SCAN_in_the_large_cell": 0.42}}, {"reaction": "B_Ga(0) + Ga_As(0) → B_Ga–Ga_As(0)", "binding_eV": {"HSE06": 0.55, "r2SCAN": 0.46, "r2SCAN_in_the_large_cell": 0.46}}, {"reaction": "B_Ga(0) + Ga_As(-1) → B_Ga–Ga_As(-1)", "binding_eV": {"HSE06": 0.46, "r2SCAN": 0.42, "r2SCAN_in_the_large_cell": 0.41}}, {"reaction": "B_Ga(0) + Ga_As(-2) → B_Ga–Ga_As(-2)", "binding_eV": {"HSE06": 0.4, "r2SCAN": 0.37, "r2SCAN_in_the_large_cell": 0.36}}], "by_fermi_level_in_HSE06": [{"fermi_level": "the valence band's top", "reaction": "B_Ga(0) + Ga_As(+1) → B_Ga–Ga_As(+1)", "binding_eV": {"HSE06": 0.54}}, {"fermi_level": "mid-gap", "reaction": "B_Ga(0) + Ga_As(-1) → B_Ga–Ga_As(-1)", "binding_eV": {"HSE06": 0.46}}, {"fermi_level": "the conduction band's bottom", "reaction": "B_Ga(0) + Ga_As(-2) → B_Ga–Ga_As(-2)", "binding_eV": {"HSE06": 0.4}}], "between_neutral_defects_in_HSE06": {"binding_eV": {"HSE06": 0.55}, "with_their_carriers_in_the_crystal": []}, "further_apart_in_r2SCAN": {"charge": -2, "about": "Some pairings beyond nearest neighbours, on the nearest pair's kinds of site, each relaxed once at its spin, with no search. A negative energy means that it's bound more strongly.", "pairings": [{"sites_apart_Å": 4.7, "energy_above_the_nearest_pair_eV": {"r2SCAN": 0.39}}]}}, "stable_charges_in_HSE06": [1, 0, -1, -2], "charge_transition_levels": [{"transition": "(+1/0)", "above_valence_band_eV": {"HSE06": 0.18, "r2SCAN": -0.02, "r2SCAN_in_the_large_cell": -0.01}, "below_conduction_band_in_HSE06_eV": 1.17}, {"transition": "(0/-1)", "above_valence_band_eV": {"HSE06": 0.53, "r2SCAN": 0.3, "r2SCAN_in_the_large_cell": 0.29}, "below_conduction_band_in_HSE06_eV": 0.82}, {"transition": "(-1/-2)", "above_valence_band_eV": {"HSE06": 0.78, "r2SCAN": 0.58, "r2SCAN_in_the_large_cell": 0.58}, "below_conduction_band_in_HSE06_eV": 0.57}], "levels_at_or_just_beyond_an_edge_in_HSE06": [{"transition": "(+2/+1)", "above_valence_band_eV": {"HSE06": -0.08, "r2SCAN": -0.24, "r2SCAN_in_the_large_cell": -0.21}, "below_conduction_band_in_HSE06_eV": 1.43}], "parts_alone": {"B_Ga": {"stable_charges_in_HSE06": [0], "charge_transition_levels": []}, "Ga_As": {"stable_charges_in_HSE06": [1, 0, -1, -2], "charge_transition_levels": [{"transition": "(+1/0)", "above_valence_band_eV": {"HSE06": 0.2, "r2SCAN": 0.0, "r2SCAN_in_the_large_cell": 0.04}, "below_conduction_band_in_HSE06_eV": 1.15}, {"transition": "(0/-1)", "above_valence_band_eV": {"HSE06": 0.44, "r2SCAN": 0.26, "r2SCAN_in_the_large_cell": 0.23}, "below_conduction_band_in_HSE06_eV": 0.91}, {"transition": "(-1/-2)", "above_valence_band_eV": {"HSE06": 0.71, "r2SCAN": 0.53, "r2SCAN_in_the_large_cell": 0.54}, "below_conduction_band_in_HSE06_eV": 0.63}]}}, "states": [{"method": "HSE06, with r²SCAN's change to the finer mesh in its energy", "charge": 2, "stable_for_fermi_levels_eV": null, "net_spin_μB": 0, "structure": "One B lies on a 4-fold site of Ga, with 1 Ga at 2.08 Å and 3 As at 2.10 to 2.16 Å. One Ga lies 0.73 Å from a 4-fold site of As, with 1 B at 2.08 Å, 1 Ga at 2.51 Å and 2 As at 3.22 to 3.23 Å. Those two atoms are 2.08 Å apart.", "energy_eV": {"HSE06": 4705.011}, "of_which_Kumagai_Oba_correction_eV": 0.238}, {"method": "HSE06, with r²SCAN's change to the finer mesh in its energy", "charge": 1, "stable_for_fermi_levels_eV": [0.0, 0.18], "net_spin_μB": 1, "structure": "One Ga lies 0.60 Å from a 4-fold site of As, with 1 B at 2.09 Å, 3 Ga at 2.57 to 3.26 Å and 1 As at 3.26 Å. One B lies on a 4-fold site of Ga, with 1 Ga at 2.09 Å and 3 As at 2.13 to 2.16 Å. Those two atoms are 2.09 Å apart. Its largest moments, in μB, are 0.23 on Ga, 0.14 on Ga and 0.14 on Ga.", "energy_eV": {"HSE06": 4704.929}, "of_which_Kumagai_Oba_correction_eV": 0.034, "nearest_atoms": ["Ga -0.55 0.70 -0.55", "B 0.55 -0.70 0.55", "As -0.75 -1.89 1.76", "As 1.76 -1.89 -0.75", "As 1.75 0.62 1.76", "Ga 0.40 2.21 -2.41", "Ga -2.41 2.21 0.40", "Ga -2.62 -0.75 -2.61"], "next_state_found": {"method": "HSE06", "higher_by_eV": {"HSE06": 0.34}, "net_spin_μB": 3, "structure": "One B lies on a 4-fold site of Ga, with 3 As at 2.12 Å and 1 Ga at 2.21 Å. One Ga lies 0.44 Å from a 4-fold site of As, with 1 B at 2.21 Å and 3 Ga at 2.62 to 2.65 Å. Those two atoms are 2.21 Å apart. Its largest moments, in μB, are 0.60 on Ga, 0.24 on Ga, 0.21 on Ga, 0.21 on Ga and 0.14 on B."}}, {"method": "HSE06, with r²SCAN's change to the finer mesh in its energy", "charge": 0, "stable_for_fermi_levels_eV": [0.18, 0.53], "net_spin_μB": 0, "structure": "One Ga lies 0.56 Å from a 4-fold site of As, with 1 B at 2.10 Å and 2 Ga at 2.45 Å. One B lies on a 4-fold site of Ga, with 1 Ga at 2.10 Å and 3 As at 2.14 to 2.15 Å. Those two atoms are 2.10 Å apart.", "energy_eV": {"HSE06": 4705.113}, "of_which_Kumagai_Oba_correction_eV": 0, "nearest_atoms": ["Ga -0.55 0.70 -0.55", "B 0.55 -0.70 0.55", "As 1.77 -1.89 -0.73", "As -0.74 -1.89 1.77", "As 1.76 0.61 1.76", "Ga 0.41 2.06 -2.36", "Ga -2.36 2.05 0.41", "Ga -2.58 -0.75 -2.58"], "next_state_found": {"method": "HSE06, with r²SCAN's change to the finer mesh in its energy", "higher_by_eV": {"HSE06": 0.03}, "net_spin_μB": 2, "structure": "One Ga lies 0.47 Å from a 4-fold site of As, with 1 B at 2.11 Å and 3 Ga at 2.59 Å. One B lies on a 4-fold site of Ga, with 1 Ga at 2.11 Å and 3 As at 2.14 Å. Those two atoms are 2.11 Å apart. Its largest moments, in μB, are 0.46 on Ga, 0.20 on Ga, 0.20 on Ga and 0.20 on Ga."}}, {"method": "HSE06, with r²SCAN's change to the finer mesh in its energy", "charge": -1, "stable_for_fermi_levels_eV": [0.53, 0.78], "net_spin_μB": 1, "structure": "One B lies on a 4-fold site of Ga, with 1 Ga at 2.11 Å and 3 As at 2.14 to 2.15 Å. One Ga lies 0.45 Å from a 4-fold site of As, with 1 B at 2.11 Å and 3 Ga at 2.43 to 2.54 Å. Those two atoms are 2.11 Å apart. Its largest moments, in μB, are 0.22 on Ga, 0.16 on Ga and 0.14 on Ga.", "energy_eV": {"HSE06": 4705.643}, "of_which_Kumagai_Oba_correction_eV": 0.131, "nearest_atoms": ["B -0.62 0.62 0.59", "Ga 0.62 -0.62 -0.59", "As -1.84 -0.66 1.81", "As -1.84 1.84 -0.69", "As 0.65 1.84 1.81", "Ga 2.16 -2.17 0.48", "Ga 2.12 0.46 -2.31", "Ga -0.46 -2.14 -2.31"]}, {"method": "HSE06, with r²SCAN's change to the finer mesh in its energy", "charge": -2, "stable_for_fermi_levels_eV": [0.78, 1.35], "net_spin_μB": 0, "structure": "One B lies on a 4-fold site of Ga, with 1 Ga at 2.12 Å and 3 As at 2.14 to 2.15 Å. One Ga lies 0.42 Å from a 4-fold site of As, with 1 B at 2.12 Å and 3 Ga at 2.42 to 2.43 Å. Those two atoms are 2.12 Å apart.", "energy_eV": {"HSE06": 4706.419}, "of_which_Kumagai_Oba_correction_eV": 0.425, "nearest_atoms": ["B -0.61 0.61 0.62", "Ga 0.61 -0.61 -0.62", "As 0.66 1.83 1.83", "As -1.83 -0.66 1.83", "As -1.83 1.83 -0.66", "Ga 2.15 0.48 -2.14", "Ga -0.48 -2.15 -2.14", "Ga 2.14 -2.14 0.47"]}], "search": {"charges_tried": [-4, -3, -2, -1, 0, 1, 2, 3, 4], "r2SCAN_relaxations_in_the_small_cell": 427, "r2SCAN_relaxations_in_the_main_cell": 49, "HSE06_relaxations": 17}, "host_crystal": {"lattice": "relaxed in r²SCAN", "primitive_cell_Å": ["2.8335 -2.8335 0.0000", "-2.8335 0.0000 -2.8333", "2.8335 2.8335 0.0000"], "atoms_Å": ["Ga 0.0000 0.0000 0.0000", "As 1.4167 -1.4167 -1.4167"], "static_permittivity_in_r2SCAN_xx_yy_zz": [13.6, 13.6, 13.6], "supercells": {"small": {"atoms": 64, "nearest_image_Å": 11.3}, "main": {"atoms": 216, "nearest_image_Å": 17.0, "matrix": [[3, 6, 3], [3, 0, 3], [3, 0, -3]], "k_point": [0.23, -0.23, -0.25]}, "large": {"atoms": 440, "nearest_image_Å": 23.7}}}, "notes_on_the_results": {"notes_with_values_in_HSE06_unless_they_name_another_method": ["B_Ga–Ga_As(0) has another spin within 0.1 eV, so its spin is undecided.", "B_Ga–Ga_As(-2) is metastable: in r²SCAN the same atoms are 1.29 eV lower as another defect, which isn't counted and wasn't itself searched. There: One B lies on a 4-fold site of As, with 4 Ga at 2.08 Å.", "In r²SCAN, at some Fermi levels, the atoms of B_Ga–Ga_As are lower as another defect of charge -2, which isn't counted. There: One B lies on a 4-fold site of As, with 4 Ga at 2.08 Å.", "Ga_As(+1) has another spin within 0.1 eV, so its spin is undecided.", "Ga_As(0) has another spin within 0.1 eV, so its spin is undecided."]}, "run_times": ["search of many r²SCAN relaxations, four at a time, in the small cell, 12 runs (64 atoms): 1,256 to 2,578 s each on 16 vCPUs (AMD EPYC).", "r²SCAN relaxation, in the main cell: 72 s on 32 vCPUs (AMD EPYC).", "r²SCAN relaxation, in the main cell, 50 runs: 7 to 22 s each on one H100.", "HSE06 band edges, in the primitive cell (2 atoms): 15 s on 32 vCPUs (AMD EPYC).", "r²SCAN band edges, in the primitive cell, 2 runs (2 atoms): 6 to 25 s each on 32 vCPUs (AMD EPYC).", "HSE06 relaxation, in the main cell, 18 runs: 16 to 91 s each on one H100.", "r²SCAN single point, in the main cell on 2×2×2 k-points: 273 s on 32 vCPUs (AMD EPYC).", "r²SCAN single point, in the main cell on 2×2×2 k-points, 23 runs: 11 to 22 s each on one H100.", "r²SCAN single point, in the main cell, 8 runs: 5 to 8 s each on one H100.", "r²SCAN relaxation, in the large cell, 6 runs: 14 to 49 s each on one H100."]}